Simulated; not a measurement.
{"formula": "RhNbO4", "space_group": "P2/c", "property": "band gap under pressure", "method": {"name": "r²SCAN, from cells of slightly less and more volume with the shape and atoms relaxed, at 0 K", "program": "dft", "known_error": "In our tests of r²SCAN on nine mostly stiff crystals without moments, the gap's dE/d ln V was on average 1.0 eV from the measured one and its dE/dP 7 meV per GPa, though a soft crystal's error per GPa can be many times that."}, "caution": "The crystal's structure or ground state is in some doubt; see the notes after the results.", "values": {"gap_slope_with_pressure_meV_per_GPa": 6.1, "gap_slope_with_log_volume_eV": -1.34, "least_direct_gap_slope_with_log_volume_eV": -1.67, "hydrostatic_bulk_modulus_GPa": 219}, "structure": {"cell": {"a": 4.539, "b": 5.695, "c": 5.111, "beta": 90.96}, "sites": [["Rh", "2e", 0, 0.1445, 0.25], ["Nb", "2f", 0.5, 0.6684, 0.25], ["O", "4g", 0.2337, 0.1171, 0.9175], ["O", "4g", 0.2729, 0.3894, 0.4232]], "relaxed_in": "r²SCAN", "starting_structure": "a calculated one from the Alexandria database"}, "ground_state": {"method": "r²SCAN", "program": "dft", "energy_above_hull_meV_per_atom": 32, "band_gap_eV": 0.76, "magnetic_order": "none"}, "notes_on_the_results": {"notes": ["With 2% less and more volume (steps of 0.02 in ln V), and the shape and atoms relaxed, the pressure changes by +4.55 and −4.21 GPa, which is a bulk modulus of 219 GPa. Each 1% of volume changes a by 0.55%, b by 0.18% and c by 0.26%, and the angles too.", "The r²SCAN gap changes by +31 meV when squeezed and by −23 meV when stretched, so dE/d ln V is −1.34 eV and dE/dP is 6.1 meV per GPa.", "The least direct gap changes by +37 meV when squeezed and by −30 meV when stretched, so its dE/d ln V is −1.67 eV and its dE/dP is 7.6 meV per GPa.", "The remaining notes are on the crystal's structure and ground state.", "The crystal lies 32 meV per atom above another structure of this formula, one from our own calculations in space group P-42_1m.", "In our tests on compounds of Rh, Ir, Pd, Pt or Au with oxygen or a halogen, so narrow a gap in r²SCAN was typically 45 to 65% narrower than HSE06's, which may itself be too wide."]}, "run_times": {"this_property": ["r²SCAN relaxation in a fixed cell, 7 runs (12 atoms, 300 k-points): from 10 s (3 steps) to 28 s (4 steps) on 16 vCPUs (Intel Xeon), summing to 1.9 min.", "r²SCAN single point with band energies, 3 runs (12 atoms, bands at 75 k-points): from 22 s (168 k-points) to 23 s (160 k-points) on 4 vCPUs (Intel Xeon), summing to 68 s.", "Together these used 36 vCPU-minutes."]}}